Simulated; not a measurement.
{"formula": "ZrTiO4", "space_group": "P2/c", "property": "Bader charges", "method": {"name": "r²SCAN, with Bader's analysis of the density", "program": "our DFT code", "known_error": "In our tests on over 100 crystals, our DFT code's and VASP's mean charges of an element differed by 0.01 e in the median, and by about 0.3 e at most, in perchlorates, where our DFT code's match a calculation with all the electrons."}, "notes": ["Sites are numbered by element in the order of the structure's list, and are given only where an element's atoms differ by 0.05 e or more.", "A Bader charge is not an oxidation state: in a salt it's usually smaller, and in an alloy it also counts how the atoms share the space.", "Our own script averages the atoms' charges, and gives any maximum of the density on a bond between two like atoms of a non-metal or metalloid to those atoms.", "The remaining notes are on the crystal's structure and ground state.", "In a wide-gap oxide of Ti, V, Nb, Ta, Mo or W, the gap in r²SCAN is typically 0 to 15% below the measured edge of absorption, by our tests."], "values": {"mean_charges_e": {"Zr": 2.71, "Ti": 2.34, "O": -1.26}, "charges_of_unlike_sites_e": {"O1": -1.23, "O2": -1.29}, "mean_basin_volumes_Å3": {"Zr": 9.8, "Ti": 6.9, "O": 11.7}}, "structure": {"cell": {"a": 4.9, "b": 5.188, "c": 5.046, "beta": 97.33}, "sites": [["Zr", "2e", 0, 0.2369, 0.25], ["Ti", "2f", 0.5, 0.6947, 0.25], ["O", "4g", 0.239, 0.0778, 0.5913], ["O", "4g", 0.256, 0.4354, 0.9944]], "relaxed_in": "r²SCAN", "starting_structure": "a calculated one from the Alexandria database"}, "ground_state": {"method": "r²SCAN", "program": "our DFT code", "energy_above_hull_meV_per_atom": 5, "magnetic_order": "none"}, "run_times": {"this_property": ["Our DFT code, r²SCAN single point with Bader charges (12 atoms, 300 k-points): 10 s on 4 vCPUs (AMD EPYC)."]}}